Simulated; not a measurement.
{"property": "capture of carriers at a defect's level", "host": "Hf₀.₅Zr₀.₅O₂ in hafnia's polar orthorhombic form, with Hf and Zr in alternate (001) planes", "formula": "HfZrO4", "space_group": "Pc", "defect": "Sr on a site of Hf next to Y on a site of Hf", "symbol": "Sr_Hf–Y_Hf", "level": "(-2/-3)", "series": ["Capture at the levels of Sr_Hf–Y_Hf in Hf₀.₅Zr₀.₅O₂ in hafnia's polar orthorhombic form, with Hf and Zr in alternate (001) planes", "Capture at the (-2/-3) level of Sr_Hf in Hf₀.₅Zr₀.₅O₂ in hafnia's polar orthorhombic form, with Hf and Zr in alternate (001) planes, alone and with a neighbouring defect", "Capture at the (-2/-3) level of Y_Hf in Hf₀.₅Zr₀.₅O₂ in hafnia's polar orthorhombic form, with Hf and Zr in alternate (001) planes, alone and with a neighbouring defect"], "method": "Every value is calculated by DFT, and not measured, in our plane-wave PAW DFT code. Each is under its method's name: the screened hybrid HSE06; DD-r²SCAN, which is r²SCAN with a share of 1/ε∞ = 0.205 of unscreened exact exchange; the middle-range hybrid HISS; or plain r²SCAN, whose gap is too narrow. The cell has 144 sites, on r²SCAN's lattice, with one mean-value k-point and smooth cutoffs centred on 510 eV (HSE06 and HISS) and 540 eV (DD-r²SCAN and r²SCAN). Each charge's start came from a search of many sites, shapes and spins in r²SCAN and HSE06, on an earlier build. HSE06 relaxed those starts. To find two states that a downhill path joins, one charge's structure is then given the other charge and relaxed. Each method relaxed both states at those spins, and followed each along the line through the minima, with closed shells kept unpolarised. Lower electronic states were searched for at both minima's structures, and not at the other points. The points take a looser SCF tolerance than the default, which moved a test's energy by under 0.2 meV. Where the carrier leaves its orbital on the defect, the difference of the two curves is extended as a straight line. Levels have Kumagai and Oba's correction (Phys. Rev. B 89, 195205), and count from that method's own band edges. The ions beyond the cell are added, as a second vibration that a point charge displaces, to the relaxation energies, Huang–Rhys factors, light, barriers and cross-sections. Cross-sections follow Alkauskas, Yan and Van de Walle (Phys. Rev. B 90, 075202), on each method's anharmonic curves. All take HSE06's electron–phonon coupling with the bands within 26 meV of the edge, uncorrected for the cell's charge, and a point charge's Sommerfeld factor at HSE06's harmonic mean mass. That analysis is by our own code. There is no spin–orbit coupling, dispersion term, vibrational entropy or narrowing of the gap by vibrations.", "lab_check": {"result": "This kind missed most of the marks that were set before it was compared with measurements. Only its levels passed. The figures are HSE06's, mostly for Si, Ge and GaN, and no gate oxide or silicon nitride was checked.", "levels": "Passed in HSE06 and DD-r²SCAN, and missed in the other two. 55 of 57 were found, and missed by 0.13 eV on average (10% of the gap), and by up to 0.67. DD-r²SCAN's missed by 0.13, HISS's by 0.18 and r²SCAN's by 0.28. Differences within a host missed by 0.14 eV, which is 90% of their mean size, though those over 0.2 eV had the right sign in 93% of pairs. The only three in oxides (Ga₂O₃ and ZnO) were all about 0.4 eV too shallow (34 to 71% of their depth). HSE06's gaps of GaN and AlN are 8% too narrow, and the other hybrids' 5 to 16% too wide. Oxides' gaps may be further off.", "relaxation_energies": "Missed. 20 were too large by 0.17 eV on average (53% of the measured mean), as an offset and not a factor, and the other hybrids' were larger still. In GaN about 0.07 eV of that comes from how the measured ones are defined. Changes within a host were good to 28%, and those over 0.1 eV had the right sign in 96% of pairs. Ten phonon energies were 37% too low, largely as they leave out the ions beyond the cell.", "light": "Missed. All 16 energies were too low, by 0.45 eV on average (17%; DD-r²SCAN's missed by 12% and HISS's by 11%) and by up to 1.3 in ZnO, though changes over 0.2 eV within a host all had the right sign. Ten widths in GaN were within 11% on average, but their order was unreliable.", "cross_sections": "Missed badly. 30 of 44 got a value. The 16 that release under three times their relaxation energy were off by a median factor of 10, and by up to 10⁵. The other 14 were off by a median factor of about 6,000, and by up to 10¹⁰ or more, nearly all too low, as were all 7 at attractive centres.", "barriers": "Missed. The cross-sections' own had a value for only 11, which missed by 0.02 eV on average, or as much as their size. Of the 16 classical barriers on the curves, 8 were under 0.1 eV, and the rest were 0.12 to 2.3 eV. So a high barrier or a small cross-section here doesn't show that the real capture is slow."}, "known_error": "A random sample, of 69 levels of 25 defects, was repeated in HSE06 in a cell about twice as large, at one k-point. In gaps over 2 eV the levels moved by 0.3% of the gap on average, the relaxation energies by 1.5% of their mean and the barriers by 5% of theirs. In narrower gaps those were 1.3%, 7% and 27%, the last mostly in a few cases. Cross-sections typically moved under twofold, but at worst by over 10⁵ (in Ge). By the later, fuller set of those repeats, about one in nine distances between the minima, and one in seven Huang–Rhys factors, moved by 10% or more. Searching 26 crossings in all coordinates changed their barriers by about 20% of their mean, and lowered 5 by over 0.1 eV. In a small cell, VASP's HSE06 repeated 172 sums of the two relaxation energies to 0.3% of their mean in the wider gaps, and to 0.5% in the narrower. In one more it ended in another electronic state, and was 55% higher. A barrier that rests on an extended curve is rough. Searching 61 defects again, with three times the random moves, found a lower state at 7 of their 183 stable charges (4%).", "definitions": "Q is the mass-weighted distance along the straight line from the higher charge's minimum (x = 0) to the lower's (x = 1). A charge's relaxation energy is its energy at the other's structure above its own minimum. Its phonon energy is from the cell's curvature along Q about that minimum, and its Huang–Rhys factor counts the phonons in its relaxation. A barrier on the curves is the least classical energy at which the two states meet, with the carrier at its band's edge. Tunnelling or a crossing off the line can make a real activation energy far lower, and a repulsive centre's field adds to it. Marcus's is (released − λ)²/4λ, for the mean relaxation energy λ, where the two are within twofold. A capture is inverted if it releases more than the final charge's relaxation energy. Light's energies are vertical ones, between the level and that band's edge. They're given where they lie in the gap and both charges keep the carrier on the defect, and don't show that it glows. A width is at half height, for a Gaussian. It takes one vibration along the line for all those in the cell, and so is narrower than they would give wherever soft and stiff ones both take part. A cross-section is for direct capture by many phonons alone, into one final structure, and is the coefficient over √(3kT/m), with the density-of-states mass. It leaves out capture through excited or hydrogen-like states, other vibrations, Auger capture and light, so a real one can be far larger. The carrier is taken to be in its band, though many oxides trap holes by themselves. A host's atom between the sites, with an empty site beside it, has sometimes just swung aside by about 1 Å, with its bonds whole. A small v is a vacancy.", "notes_with_values_in_HSE06_unless_they_name_another_method": ["In this host HSE06 traps a hole with no defect, about 0.35 eV from its band's edge. So a defect binds one only by as much as its level is deeper than that.", "Some of these results are doubtful; see the notes after them."], "band_gap_eV": {"HSE06": 5.62, "DD-r²SCAN": 6.33, "HISS": 6.49, "r²SCAN": 4.47}, "level_above_valence_band_eV": {"HSE06": 1.31, "DD-r²SCAN": 1.7, "HISS": 1.81, "r²SCAN": 0.65}, "distance_between_the_minima_u½Å": {"HSE06": 3.12, "DD-r²SCAN": 3.12, "HISS": 3.15, "r²SCAN": 2.87}, "longest_move_of_an_atom_Å": {"HSE06": 0.35, "DD-r²SCAN": 0.36, "HISS": 0.37, "r²SCAN": 0.31}, "part_of_each_relaxation_energy_from_ions_beyond_the_cell_eV": 0.29, "states": [{"charge": -2, "net_spin_μB": 1, "structure_in_HSE06": "One Sr lies on a 7-fold site of Hf, with 8 O at 2.31 to 3.11 Å. One Y lies on a 7-fold site of Hf, with 8 O at 2.15 to 2.96 Å. Those two atoms are 3.74 Å apart.", "relaxation_is_a_rough_one_from_an_extended_curve_in": "HSE06 and r²SCAN", "relaxation_energy_eV": {"HSE06": 1.29, "DD-r²SCAN": 1.31, "HISS": 1.48, "r²SCAN": 1.02}, "phonon_energy_meV": {"HSE06": 33, "DD-r²SCAN": 33, "HISS": 34, "r²SCAN": 29}, "Huang_Rhys_factor": {"HSE06": 34.0, "DD-r²SCAN": 34.0, "HISS": 39.0, "r²SCAN": 28.0}}, {"charge": -3, "net_spin_μB": 0, "structure_in_HSE06": "One Sr lies on a 7-fold site of Hf, with 8 O at 2.24 to 3.13 Å. One Y lies on a 7-fold site of Hf, with 7 O at 2.15 to 2.35 Å. Those two atoms are 3.73 Å apart.", "relaxation_energy_eV": {"HSE06": 1.65, "DD-r²SCAN": 1.66, "HISS": 1.72, "r²SCAN": 1.4}, "phonon_energy_meV": {"HSE06": 33, "DD-r²SCAN": 33, "HISS": 34, "r²SCAN": 33}, "Huang_Rhys_factor": {"HSE06": 45.0, "DD-r²SCAN": 45.0, "HISS": 46.0, "r²SCAN": 37.0}}], "electron_capture": {"reaction": "Sr_Hf–Y_Hf(-2) + e⁻ → Sr_Hf–Y_Hf(-3)", "centre": "repulsive", "energy_released_eV": {"HSE06": 4.31, "DD-r²SCAN": 4.63, "HISS": 4.68, "r²SCAN": 3.81}, "Marcus's_barrier_eV": {"HSE06": 1.37, "DD-r²SCAN": 1.67, "HISS": 1.48, "r²SCAN": 1.4}, "emitted_light_eV": {"HSE06": 2.66, "DD-r²SCAN": 2.98, "HISS": 2.97, "r²SCAN": 2.41}, "its_width_at_0_K_eV": {"HSE06": 0.65, "DD-r²SCAN": 0.64, "HISS": 0.65, "r²SCAN": 0.62}, "absorbed_light_that_frees_the_carrier_eV": {"DD-r²SCAN": 5.94, "HISS": 6.17}, "direct_multiphonon_cross_section_at_300_K_cm²": {"HSE06": "under 1e-24", "DD-r²SCAN": "under 1e-24", "HISS": "under 1e-24", "r²SCAN": "under 1e-24"}, "in_HSE06": {"coupling_eV_per_u½Å": 0.025, "coupling_taken_at": "Sr_Hf–Y_Hf(-2)", "Sommerfeld_factor_at_300_K": 0.0004}}, "hole_capture": {"reaction": "Sr_Hf–Y_Hf(-3) + h⁺ → Sr_Hf–Y_Hf(-2)", "centre": "attractive", "energy_released_eV": {"HSE06": 1.31, "DD-r²SCAN": 1.7, "HISS": 1.81, "r²SCAN": 0.65}, "barrier_rests_on_an_extended_curve_in": "HSE06, DD-r²SCAN, HISS and r²SCAN", "barrier_on_the_curves_eV": {"HSE06": 0.0, "DD-r²SCAN": 0.02, "HISS": 0.03, "r²SCAN": 0.03}, "Marcus's_barrier_eV": {"HSE06": 0.0, "DD-r²SCAN": 0.01, "HISS": 0.01, "r²SCAN": 0.06}, "emitted_light_eV": {"DD-r²SCAN": 0.39, "HISS": 0.33}, "absorbed_light_that_frees_the_carrier_eV": {"HSE06": 2.96, "DD-r²SCAN": 3.35, "HISS": 3.53, "r²SCAN": 2.06}, "doubts_on_the_cross_section": "A value over 1.7e-14 cm² passes what s-wave scattering allows at 300 K, so it only shows that the capture is very fast.", "direct_multiphonon_cross_section_at_300_K_cm²": {"HSE06": 5.3e-13, "DD-r²SCAN": 3.1e-13, "HISS": 2.9e-13, "r²SCAN": 1.3e-13}, "its_range_among_the_hybrids_in_decades": 0.3, "in_HSE06": {"coupling_eV_per_u½Å": 0.025, "coupling_taken_at": "Sr_Hf–Y_Hf(-2)", "Sommerfeld_factor_at_300_K": 27.0, "coefficient_at_300_K_cm³_per_s": 3.9e-06, "cross_section_cm²": {"150 K": 1.2e-12, "450 K": 3.1e-13}, "its_activation_energy_near_300_K_eV": -0.03}}, "agreement_between_methods": {"the_level_lies": {"in the gap's lower half": "HSE06, DD-r²SCAN, HISS and r²SCAN"}, "the_lower_barrier_on_the_curves_is": {"the hole's": "HSE06, DD-r²SCAN, HISS and r²SCAN"}, "the_electron's_capture_is": {"inverted": "HSE06, DD-r²SCAN, HISS and r²SCAN"}, "the_hole's_capture_is": {"inverted": "HSE06, DD-r²SCAN and HISS", "not inverted": "r²SCAN"}, "range_of_λ_among_the_hybrids_as_percent_of_its_mean": 8}, "atoms_in_HSE06": {"orbital_that_takes_the_carrier": "By Löwdin's projections at x = 0.5 and one k-point, which can make like atoms differ, it has 54% on O3 (mostly p) and 25% on O8 (mostly p), and 2% on the half of the atoms that is furthest from the defect.", "bonds_and_near_distances_that_change_most_Å_from_-2_to_-3": ["O3–O8 2.13 → 2.52", "O13–Y1 2.959 → 3.172", "Zr2–O3 2.063 → 1.914", "O14–Zr2 2.179 → 2.324", "Zr1–O8 2.166 → 2.051", "O3–Sr1 2.310 → 2.236", "O2–Y1 2.153 → 2.220"], "columns": "atom | place at x = 0, in Å from the defect's middle | move to x = 1, in Å | moments at x = 0 and 1, in μB | Bader charges likewise", "nearest_atoms": ["Sr1 | 1.36 -1.28 -0.04 | 0.02 -0.05 0.01 | 0.04 0.00 | 1.60 1.59", "Y1 | -1.36 1.28 0.04 | 0.13 0.04 -0.10 | 0.00 0.00 | 2.26 2.26", "O1 | -2.07 -0.53 -0.85 | -0.06 0.03 0.00 | 0.00 0.00 | -1.39 -1.39", "O2 | -2.69 2.41 1.30 | 0.03 -0.03 -0.03 | 0.00 0.00 | -1.39 -1.39", "O3 | 0.60 0.74 -0.84 | -0.11 -0.28 -0.17 | 0.59 0.00 | -0.99 -1.36", "O4 | -0.57 0.23 1.87 | 0.00 0.01 -0.02 | 0.00 0.00 | -1.38 -1.38", "O5 | -2.86 2.38 -1.34 | 0.01 0.01 -0.02 | 0.00 0.00 | -1.39 -1.39", "O7 | 0.05 2.74 1.27 | 0.03 -0.01 -0.02 | 0.00 0.00 | -1.40 -1.40", "O8 | -0.06 2.71 -1.35 | -0.01 0.18 -0.04 | 0.30 0.00 | -1.21 -1.39", "O9 | 3.33 -0.28 -0.92 | 0.01 -0.01 0.00 | 0.00 0.00 | -1.36 -1.36", "O10 | 2.05 -0.34 2.09 | 0.01 -0.01 0.00 | 0.00 0.00 | -1.34 -1.35", "O11 | 2.74 -2.82 1.30 | 0.03 -0.03 0.02 | 0.01 0.00 | -1.37 -1.38", "O12 | -0.25 -2.52 -1.42 | -0.02 -0.03 0.01 | 0.00 0.00 | -1.38 -1.37", "O13 | -3.22 -0.33 1.67 | -0.03 -0.03 0.04 | 0.00 0.00 | -1.39 -1.39", "Zr1 | -1.55 3.67 -2.59 | 0.03 0.00 -0.01 | 0.02 0.00 | 2.73 2.72", "Zr2 | 1.17 1.36 -2.72 | -0.07 -0.05 0.11 | 0.00 0.00 | 2.71 2.70", "O14 | 2.72 2.31 -3.92 | 0.01 0.02 0.01 | 0.00 0.00 | -1.39 -1.40"]}, "curves_in_HSE06": {"columns": "x | Q in u½Å | the cell's energy in eV above its own minimum, of Sr_Hf–Y_Hf(-2) | of Sr_Hf–Y_Hf(-3). Brackets mark a point that the curve leaves out, as one charge's electrons are changing their state there or before it, and a dash one that wasn't obtained.", "points": ["-1.37 | -4.28 | 2.589 | (7.509)", "-1.01 | -3.16 | 1.402 | 5.620", "-0.68 | -2.11 | 0.610 | 3.918", "-0.35 | -1.09 | 0.157 | 2.516", "0.00 | 0.00 | 0.000 | 1.362", "0.25 | 0.78 | 0.075 | 0.755", "0.50 | 1.56 | 0.282 | 0.330", "0.75 | 2.34 | 0.588 | 0.081", "1.00 | 3.12 | (0.907) | 0.000", "1.33 | 4.14 | (1.115) | 0.134", "1.70 | 5.29 | – | 0.591", "2.08 | 6.49 | – | 1.390", "2.49 | 7.77 | – | 2.590"]}, "host_crystal": {"primitive_cell_Å": ["0.0000 5.0511 0.0000", "-0.0077 0.0000 5.0781", "5.2654 0.0000 -0.0080"], "supercell_matrix": [[-2, 1, -1], [1, -2, -1], [-1, -2, 1]], "nearest_image_Å": 12.5, "means_over_directions_in_r²SCAN": {"optical_permittivity": 4.88, "static_permittivity": 23.6, "mean_longitudinal_optical_phonon_meV": 83}, "masses_of_one_band_and_valley_in_HSE06": {"electron": {"density_of_states": 1.8, "harmonic_mean": 1.8}, "hole": {"density_of_states": 2.5, "harmonic_mean": 1.7}}}, "notes_on_the_results": {"notes_with_values_in_HSE06_unless_they_name_another_method": ["Sr_Hf–Y_Hf(-2) is never the lowest charge (a negative U), by at least 0.19 eV: -1 and -3 are equal at 1.47 eV from the valence band's edge.", "This Sr_Hf–Y_Hf(-3) lies 0.03 eV above the lowest that was found at that charge. The level between the two charges' lowest states is at 1.28 eV from the valence band's edge.", "In the search for starts this pair at -2 and -3 lay above its separated parts at every Fermi level, so there it isn't bound, and would last only while they can't move.", "In DD-r²SCAN the carrier changes its orbital on the defect between the minima. The curves keep to one orbital, so barriers beyond that change are less sure."]}, "run_times": ["HSE06 relaxation and search for lower electronic states in our DFT code, 3 runs (144 atoms): 29 to 44 s each on one H100.", "HSE06 in our DFT code: both charges' relaxations, the points of both curves, and the searches for lower electronic states (144 atoms): 219 s on one H100.", "HSE06 relaxation of the perfect supercell, and band edges in the primitive cell, in our DFT code (144 atoms): 24 s on one H200.", "HSE06 electron–phonon couplings with the band edges in our DFT code (144 atoms): 158 s on one H100.", "DD-r²SCAN in our DFT code: both charges' relaxations, the points of both curves, and the searches for lower electronic states (144 atoms): 272 s on one H100.", "DD-r²SCAN relaxation of the perfect supercell, and band edges in the primitive cell, in our DFT code (144 atoms): 24 s on one H200.", "HISS in our DFT code: both charges' relaxations, the points of both curves, and the searches for lower electronic states (144 atoms): 348 s on one H100.", "HISS relaxation of the perfect supercell, and band edges in the primitive cell, in our DFT code (144 atoms): 34 s on one H200.", "r²SCAN in our DFT code: both charges' relaxations, the points of both curves, and the searches for lower electronic states (144 atoms): 1,001 s on 32 vCPUs (Intel Xeon 6975P-C).", "r²SCAN relaxation of the perfect supercell, and band edges in the primitive cell, in our DFT code (144 atoms): 17 s on 32 vCPUs (AMD EPYC)."]}